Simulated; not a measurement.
{"guest": "N", "face": "θ-CuAl₂(001)", "about": "N on the face and between the atoms under it. That bears on whether it gathers at the face of a growing film of CuAl2, or is buried in it. The face was cut from the crystal with a = 6.04, c = 4.87 Å, with Al outermost.", "coverage": "7 N atoms in the cell, or 9.6 on each nm². One goes under the face while the others stay on their sites.", "method": "Plane-wave PAW DFT in VASP 6.6.1, with its usual datasets at 450 eV. rev-vdW-DF2 made the structures, from the proposals of the learned potential PET-MAD. RPBE, BEEF-vdW and r²SCAN+rVV10 are single points on those, with all lengths scaled to each one's own lattice. The face is an ideal one, in a small cell with no other defect, and energies are electronic unless they say otherwise. The slab is Al48Cu20, 11.9 Å thick with its lowest 24 atoms held, in a cell of 0.73 nm² by 25.7 Å. Its k-mesh is 3×3 for structures and 4×4 shifted for energies, which are extrapolated from a Gaussian smearing of 0.2 eV, and have a dipole correction. The slab's runs have no spin, and each state was tested for a magnet from one start in rev-vdW-DF2. Against rev-vdW-DF2's, lengths are +1.1% in RPBE, +0.4% in BEEF-vdW, -1.1% in r²SCAN+rVV10. A depth is measured from the surface that a ball of radius 4 Å traces as it rolls over the film's nuclei. An atom is on the face where that is negative, shallow down to 2.15 Å, and deep from there to 5 Å.", "search": "PET-MAD relaxed 64 layers on the lone atom's sites, and DFT 4 of them. The layer is the lowest whose atoms all stay apart and on the face. The atom that goes under is PET-MAD's most weakly bound, among those whose removal moves no other by over 0.9 Å, if there are any. PET-MAD relaxed 480 starts of that atom, on the face and under it, and found 48 minima that leave the other atoms on their sites. DFT relaxed the lowest few of each zone. A zone's state is the lowest that ended there. Any structure in which whole planes of the film had slid was set aside, even if lower, since these values are for the unfaulted film. PET-MAD then tried 96 bands between near minima, and 48 pushes of the atom. A top is the highest saddle that DFT converged on the lowest route that was found between two states, and was followed down on both sides. A route may begin at any site on the face whose depth is less than −0.8 Å, since moves along the face are taken to be easier. A lower state or route may exist, and a hop this near the face needn't have the bulk's barrier. Last, as a test, each buried state with a film atom over 0.6 Å off its clean site was shaken at random, by about 0.08 Å an atom, and relaxed again. One such shake can miss an unstable state.", "known_errors": ["Our check against measurements, mostly quoted ones, had only lone atoms in pure metals, with no halogen and only two on a lattice site. It added the interstitials' zero-point energies. For the deepest H's energy against the enthalpy of solution in the bulk, in 14 cases (H), rev-vdW-DF2 was off by a mean 0.11 eV (24% of their mean size), and by 21% in the changes between them, which met our mark. The first figure is 42% in RPBE, 52% in BEEF-vdW and 23% in r²SCAN+rVV10. For the face's state against the deepest, beside the enthalpy of segregation, in 15 cases (C, S, Si and H), rev-vdW-DF2 was off by a mean 0.29 eV (23% of their mean size), and by 56% in the changes between them, which missed our mark. The first figure is 25% in RPBE, 25% in BEEF-vdW and 30% in r²SCAN+rVV10. Those on a lattice site were off by 0.70 eV (50%) and 0.75 eV (79%), against measurements that we had marked beforehand as weak.", "For the barriers against measured ones, most of which are of diffusion in the bulk and were set beside the inner hop's, in 15 cases (C, H, N and O), rev-vdW-DF2 was off by a mean 0.24 eV (18% of their mean size), and by 34% in the changes between them, which missed our mark. The first figure is 17% in RPBE, 19% in BEEF-vdW and 19% in r²SCAN+rVV10.", "In random samples, the differences between a case's states and tops moved by a mean 0.01 eV (1% of their mean size) and at most 0.10 eV, in 174 cases, with two more k-points each way in rev-vdW-DF2. Lone atoms' formation energies then moved by a mean 0.01 eV (1% of their mean size) and at most 0.14 eV, in 171 cases. The Bader charges' grid wasn't tested.", "Our DFT code, a second code with its own datasets, differed on the energies between states and tops by a mean 0.02 eV (1% of their mean size) and at most 0.14 eV, in 122 cases, and in r²SCAN+rVV10 by a mean 0.02 eV (1% of their mean size) and at most 0.15 eV, in 122 cases. It didn't repeat the formation energies.", "On lattice sites, a larger slab moved those differences in rev-vdW-DF2 by a mean 0.11 eV (13% of their mean size) and at most 0.53 eV, in 18 cases, and the formation energies by a mean 0.09 eV (5% of their mean size) and at most 0.59 eV, in 20 cases.", "Between the atoms, a larger slab moved those differences in rev-vdW-DF2 by a mean 0.08 eV (4% of their mean size) and at most 0.37 eV, in 9 cases, and the formation energies by a mean 0.05 eV (4% of their mean size) and at most 0.20 eV, in 9 cases.", "With three times the starts, on the same potential, 1 of 119 states and 1 of 15 tops were new or over 0.05 eV lower."], "states": {"on the face": {"mean_formation_energy_eV": {"from": "NH3 less 3/2 H2, in the gas", "rev-vdW-DF2": -0.66, "RPBE": -0.18, "BEEF-vdW": -0.56, "r²SCAN+rVV10": -0.68, "range": "0.50 eV, 96% of their mean size", "signs": "agree"}, "in_rev-vdW-DF2": {"depth_Å": -0.69, "height_over_the_clean_face's_outermost_atoms_Å": 0.75, "nearest_neighbours_Å": {"Al": [1.9, 1.93, 1.93], "Cu": [2.09]}, "nearest_other_guest_Å": 3.19, "bader_charge_e": -2.14, "largest_move_of_a_film_atom_Å": 1.2, "strain_energy_of_the_film_without_its_guests_on_the_structures_mesh_eV": 3.83, "wavenumbers_cm-1": "389 453 626", "it_and_its_neighbours_Å": "N 0.00 0.00 0.75; Al 0.11 -1.89 0.85; Al -1.26 1.43 0.50; Al 1.41 1.07 0.00; Cu -0.66 -0.33 -1.20; N 1.56 -2.91 1.29; N -1.42 -2.81 0.30; N -2.76 2.25 1.17; N -4.06 -3.39 0.58; N 4.21 -0.59 0.86; N 2.56 2.20 0.94"}}, "shallow": {"energy_over_that_on_the_face_eV": {"signs": "agree"}, "in_rev-vdW-DF2": {"depth_Å": 1.54, "height_over_the_clean_face's_outermost_atoms_Å": -1.38, "nearest_neighbours_Å": {"Al": [1.89, 1.91, 1.93, 1.98]}, "nearest_other_guest_Å": 3.0, "bader_charge_e": -2.31, "largest_move_of_a_film_atom_Å": 1.59, "strain_energy_of_the_film_without_its_guests_on_the_structures_mesh_eV": 3.57, "wavenumbers_cm-1": "444 522 596", "it_and_its_neighbours_Å": "N 0.00 0.00 -1.38; Al -0.90 1.49 -2.10; Al -0.87 -1.53 -2.10; Al 0.46 -0.01 0.50; Al 1.74 -0.01 -2.32; N -1.05 -0.84 1.30; N 4.25 -0.92 0.73; N 3.12 -4.14 1.23; N 1.42 -1.64 0.69; N 1.70 1.51 0.72; N -0.09 4.23 1.26"}}, "deep": {"energy_over_that_on_the_face_eV": {"signs": "agree"}, "in_rev-vdW-DF2": {"depth_Å": 3.54, "height_over_the_clean_face's_outermost_atoms_Å": -3.59, "nearest_neighbours_Å": {"Al": [1.87, 1.88, 1.9, 1.92]}, "nearest_other_guest_Å": 4.83, "bader_charge_e": -2.39, "largest_move_of_a_film_atom_Å": 1.4, "strain_energy_of_the_film_without_its_guests_on_the_structures_mesh_eV": 3.36, "wavenumbers_cm-1": "489 572 586", "it_and_its_neighbours_Å": "N 0.00 0.00 -3.59; Al -1.50 0.07 -4.70; Al 1.55 0.07 -4.64; Al -0.01 1.46 -2.38; Al 0.05 -1.44 -2.32; N 4.27 3.67 1.26; N 1.03 3.49 0.67; N -0.10 0.29 1.23; N -1.80 2.82 0.78; N -1.46 -2.61 0.85; N -3.32 0.12 1.15"}}}, "barriers": {"rates": "By transition-state theory for one atom, at kT/h over the highest in free energy of the top and the two states, with no tunnelling or count of equivalent paths. Only that atom vibrates, harmonically and as in rev-vdW-DF2, with modes under 50 cm⁻¹ raised to that. At a top it has the two modes across its own motion.", "°C": [200, 300, 400], "from the face to the shallow state": {"route": "PET-MAD's route has 7 saddles, of which DFT tried the highest 4. DFT tried the tops of 3 routes.", "inward": {"no_single_barrier_or_rate": "In rev-vdW-DF2 on the structures' mesh, the route passes a minimum 0.19 eV under this state, at a depth of 0.0 Å, from which it has to climb 0.73 eV. That minimum would hold the atom, and the top's height wouldn't give the time that this way takes."}, "outward": {"barrier_eV": {"rev-vdW-DF2": 1.02, "RPBE": 0.95, "BEEF-vdW": 1.03, "r²SCAN+rVV10": 1.1, "range": "0.15 eV, 15% of their mean size"}, "rev-vdW-DF2_zero_point_change_to_the_top_eV": -0.04, "rev-vdW-DF2_prefactor_at_300_°C_per_s": "1.0e+13", "log10_rate_constant_per_s": {"rev-vdW-DF2": [2.5, 4.4, 5.7], "RPBE": [3.3, 5.0, 6.2], "BEEF-vdW": [2.4, 4.3, 5.6], "r²SCAN+rVV10": [1.6, 3.7, 5.1], "range": [1.7, 1.3, 1.1]}}, "top_in_rev-vdW-DF2": {"depth_Å": 0.46, "height_over_the_clean_face's_outermost_atoms_Å": -0.55, "nearest_neighbours_Å": {"Al": [1.87, 1.95, 2.06]}, "nearest_other_guest_Å": 2.73, "bader_charge_e": -2.09, "largest_move_of_a_film_atom_Å": 1.78, "strain_energy_of_the_film_without_its_guests_on_the_structures_mesh_eV": 3.42, "wavenumbers_cm-1": "307 664", "it_and_its_neighbours_Å": "N 0.00 0.00 -0.55; Al 0.17 0.59 -2.31; Al -1.15 -1.12 0.57; Al 1.51 -0.50 0.75; N 0.19 -1.54 1.70; N -3.01 -1.41 0.59; N -4.27 3.90 1.16; N 2.61 -2.10 0.68; N 2.87 0.93 0.77; N 1.12 3.65 1.26"}, "minima_on_its_two_sides_in_rev-vdW-DF2": {"outer": {"is": "shallow", "depth_Å": 0.05, "eV_against_the_top_on_the_structures_mesh": -0.73}, "inner": {"is": "shallow", "depth_Å": 0.98, "eV_against_the_top_on_the_structures_mesh": -0.61}}}, "from the shallow state to the deep state": {"route": "PET-MAD's route has 9 saddles, of which DFT tried the highest 4.", "inward": {"no_single_barrier_or_rate": "In rev-vdW-DF2 on the structures' mesh, the route passes a minimum 0.37 eV under this state, at a depth of 0.0 Å, from which it has to climb 1.68 eV. That minimum would hold the atom, and the top's height wouldn't give the time that this way takes.", "top_over_this_state_eV": {"rev-vdW-DF2": 1.39, "RPBE": 1.28, "BEEF-vdW": 1.36, "r²SCAN+rVV10": 1.6, "range": "0.32 eV, 23% of their mean size"}}, "outward": {"no_single_barrier_or_rate": "In rev-vdW-DF2 on the structures' mesh, the route passes a minimum 0.59 eV under this state, at a depth of 0.0 Å, from which it has to climb 1.38 eV. That minimum would hold the atom, and the top's height wouldn't give the time that this way takes.", "top_over_this_state_eV": {"rev-vdW-DF2": 1.2, "RPBE": 1.08, "BEEF-vdW": 1.06, "r²SCAN+rVV10": 1.24, "range": "0.18 eV, 16% of their mean size"}}, "top_in_rev-vdW-DF2": {"depth_Å": 0.89, "height_over_the_clean_face's_outermost_atoms_Å": -0.78, "nearest_neighbours_Å": {"Al": [1.83, 1.91, 2.1], "Cu": [2.25]}, "nearest_other_guest_Å": 2.71, "bader_charge_e": -2.11, "largest_move_of_a_film_atom_Å": 1.41, "strain_energy_of_the_film_without_its_guests_on_the_structures_mesh_eV": 3.84, "wavenumbers_cm-1": "409 689", "it_and_its_neighbours_Å": "N 0.00 0.00 -0.78; Al 0.40 -0.54 -2.48; Al 1.34 0.98 0.15; Al -1.24 0.42 0.87; Cu -1.76 -1.38 -1.08; N -4.09 -3.89 1.34; N 1.09 -3.68 1.29; N 0.18 1.55 1.45; N -1.61 3.91 0.76; N -1.38 -1.55 0.97; N -2.97 1.19 0.88"}, "minima_on_its_two_sides_in_rev-vdW-DF2": {"outer": {"is": "with a further guest on another site", "depth_Å": 0.0, "eV_against_the_top_on_the_structures_mesh": -1.68}, "inner": {"is": "with a further guest on another site", "depth_Å": 1.62, "eV_against_the_top_on_the_structures_mesh": -1.28}}}}, "doubts": ["Some of these results are doubtful; see the notes after them."], "notes_on_the_results": {"doubts": ["The layer has rebuilt the face, with one of the film's atoms 1.2 Å off its clean site. The film's sites are counted from that form, and other such forms may be lower.", "The state on the face isn't the lowest that was found. A structure with a further guest on another site lies 0.83 eV lower, in rev-vdW-DF2 on the structures' mesh, and such structures weren't sought for themselves.", "The shallow state has a whole plane of the film shifted sideways by 0.5 Å, so its energy may depend on the slab's size.", "The shallow state isn't the lowest that was found. A structure with a further guest on another site lies 0.46 eV lower, in rev-vdW-DF2 on the structures' mesh, and such structures weren't sought for themselves.", "The deep state has a whole plane of the film shifted sideways by 0.3 Å, so its energy may depend on the slab's size.", "The deep state isn't the lowest that was found. A structure with a further guest on another site lies 0.15 eV lower, in rev-vdW-DF2 on the structures' mesh, and such structures weren't sought for themselves.", "The top before the shallow state has a whole plane of the film shifted sideways by 0.3 Å, so its energy may depend on the slab's size.", "The top before the shallow state may be too high, as another route couldn't be settled in DFT. Its proposed saddle didn't converge.", "The top before the shallow state has a minimum on its outer side that lies 0.19 eV under that side's state, so the barrier from there is that much higher.", "The top before the deep state has a whole plane of the film shifted sideways by 0.3 Å, so its energy may depend on the slab's size.", "The top before the deep state has a minimum on its inner side that lies 0.18 eV under that side's state, so the barrier from there is that much higher."]}, "run_times": ["rev-vdW-DF2 single points on a crystal at several volumes in VASP (6 atoms): 532 s on 16 vCPUs (AMD EPYC).", "RPBE single points on a crystal at several volumes in VASP (6 atoms): 125 s on 16 vCPUs (AMD EPYC).", "BEEF-vdW single points on a crystal at several volumes in VASP (6 atoms): 625 s on 16 vCPUs (AMD EPYC).", "r²SCAN+rVV10 single points on a crystal at several volumes in VASP (6 atoms): 693 s on 16 vCPUs (AMD EPYC).", "a search with the learned potential PET-MAD, 9 runs (68 to 75 atoms): 21 to 3,822 s each on 16 vCPUs (AMD EPYC, Intel Xeon).", "rev-vdW-DF2 relaxation of a slab in VASP, with the learned potential PET-MAD choosing the steps, 24 runs (68 to 75 atoms): 446 to 1,890 s each on 16 vCPUs (AMD EPYC, Intel Xeon).", "rev-vdW-DF2 single point on a slab in VASP, with Bader's charges by critic2, 9 runs (68 to 75 atoms): 403 to 768 s each on 16 vCPUs (AMD EPYC).", "RPBE, BEEF-vdW and r²SCAN+rVV10 single points on a slab in VASP, 6 runs (68 to 75 atoms): 2,288 to 3,567 s each on 16 vCPUs (AMD EPYC).", "rev-vdW-DF2 test for spin in VASP (68 atoms): 2,000 s on 16 vCPUs (AMD EPYC).", "rev-vdW-DF2 test for spin, force constants of a guest, and single point without it in VASP, 6 runs (75 atoms): 1,587 to 3,009 s each on 16 vCPUs (AMD EPYC, Intel Xeon).", "rev-vdW-DF2 search for a saddle in VASP, with the learned potential PET-MAD choosing the steps, 11 runs (75 atoms): 964 to 2,008 s each on 16 vCPUs (AMD EPYC, Intel Xeon).", "rev-vdW-DF2 band between two minima in VASP, with the learned potential PET-MAD choosing the steps (75 atoms): 1,584 s on 32 vCPUs (AMD EPYC).", "rev-vdW-DF2 relaxations from a saddle's two sides in VASP, with the learned potential PET-MAD choosing the steps, 2 runs (75 atoms): 2,371 to 4,230 s each on 16 vCPUs (AMD EPYC, Intel Xeon).", "rev-vdW-DF2 relaxation of a molecule, and its single points in four functionals, in VASP, 2 runs (2 to 4 atoms): 132 to 197 s each on 16 vCPUs (AMD EPYC, Intel Xeon)."]}